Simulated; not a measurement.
{"property": "how strain changes a point defect's energies", "host": "zinc-blende CdTe", "formula": "CdTe", "defect": "Ag on a site of Cd paired with a vacancy of Cd", "symbol": "Ag_Cd–v_Cd", "method": "Plane-wave PAW DFT, in a supercell of 256 sites with one k-point away from Γ, Gaussian smearing of 0.01 eV and no symmetry, at 0 K and without vibrations, dispersion or spin–orbit coupling. Each charge starts from its own lowest site, structure and spin, which a search of many sites, rebonded shapes and random moves had found in r²SCAN and HSE06, without strain and with an older build. Other low shapes or spins were tried again here, and any that came lower was taken. HSE06 relaxed the atoms to 0.005 eV/Å without strain, and to 0.01 at each strain of the series. DD-r²SCAN and r²SCAN each moved the atoms again, without strain. Each method has its own lattice and elastic constants, and its cutoff's middle is 390 eV in HSE06, 450 eV in DD-r²SCAN and 450 eV in r²SCAN. DD-r²SCAN is a dielectric-dependent global hybrid on r²SCAN, whose 13.3% of exact exchange is the inverse of r²SCAN's optical permittivity. Each relaxed cell was searched for lower electronic states, with an open shell's net spin held. A strained one starts from the unstrained structure and magnetic order, so another form may come lower under strain. Dipoles come from the stress less the perfect supercell's, averaged over the defect's own symmetry. Charged formation energies have Kumagai and Oba's correction, with r²SCAN's static permittivity and its slope in the strain. Their dipoles take the band edge's own slope, in place of the program's estimated offset.", "known_error": "Against measurements, and as a share of their mean size, HSE06 missed the volumes of 12 dopants in Si, Ge, GaAs and diamond by 20% on average, the pressure shifts of 16 levels in Si, Ge, GaAs and InP by 19%, and the traceless dipoles of 6 defects in Si and diamond by 26%, with every clear sign right. Most of those levels' shifts are largely the band's own. No other host was checked, and so no oxide or nitride.", "definitions": "Strain and stress are positive in tension. The conventional cell's a lies along x and its b in the plane of x and y, and tensors are listed as xx, yy, zz, yz, xz and xy. The elastic dipole is minus the formation energy's slope in the strain, with the atoms' chemical potentials fixed. The relaxation volume is that energy's slope in the pressure, where 1 Å³ is 6.24 meV/GPa. It's the crystal's change of volume at a fixed number of sites. An atom's listed neighbours are only its nearest, and may leave out bonds that are over about a tenth longer. So these volumes and the series leave out the new site that a vacancy's atom may take elsewhere, which its formation volume and enthalpy would include. A charged defect's values depend on where its electrons go, and have the Fermi level tied to the valence band's top unless they name the conduction band. Where a strain splits either edge, dipoles and slopes take its mean, while the series takes the highest valence state and the lowest conduction one. Under biaxial strain the crystal is a film on the named plane with a free face, and under uniaxial stress a bar along the named direction with free sides, both by linear elasticity. Slopes are for the printed orientation under each equivalent plane or direction. The series takes at each sign the one that lowers the energy most, as if the defect could turn. Each charge is oriented and turned by itself, so the difference of two charges' printed slopes needn't be a level's.", "notes": ["By the search it can also take the charge -3 and 0, at which it wasn't strained."], "host_crystal": {"space_group": "F-43m", "a_b_c_Å": {"HSE06": [6.564, 6.564, 6.564], "DD-r²SCAN": [6.542, 6.542, 6.542], "r²SCAN": [6.557, 6.557, 6.557]}, "volume_per_atom_Å3": {"HSE06": 35.35, "DD-r²SCAN": 34.99, "r²SCAN": 35.25}, "bulk_modulus_GPa": {"HSE06": 40, "DD-r²SCAN": 42, "r²SCAN": 40}, "elastic_constants_in_HSE06_GPa": {"C11": 52, "C12": 33, "C44": 20}, "band_gap_eV": {"HSE06": 1.5, "DD-r²SCAN": 1.83, "r²SCAN": 1.17}, "gap_under_pressure_meV_per_GPa": {"HSE06": 86.0, "DD-r²SCAN": 83.7, "r²SCAN": 79.7}, "dipole_to_add_per_unit_charge_for_the_conduction_band_in_HSE06_eV": [3.4, 3.4, 3.4, 0.0, 0.0, 0.0]}, "states": [{"charge": -1, "net_spin_μB": 0, "structure_in_HSE06": {"point_group_within_0.04_Å": "m", "in_words": "One Ag has 3 Te at 2.73 to 2.74 Å, and lies 0.58 Å from a site of Cd, which in the perfect crystal has 4 neighbours at a mean 2.84 Å. A site of Cd, which in the perfect crystal has 4 neighbours at a mean 2.84 Å, is empty, with 2 Te at 2.17 to 2.23 Å and 2 Te at 2.62 Å from its middle. The host's other largest moves are Te by 0.95 Å, Te by 0.92 Å and Cd by 0.63 Å.", "nearest_atoms_Å": ["Ag -0.20 -1.79 1.79", "Te 1.88 0.82 -0.82", "Te 1.93 2.79 -2.79", "Te -1.34 3.29 -0.29", "Te -1.34 0.29 -3.29", "Te -1.49 -3.10 -0.22", "Te -1.49 0.22 3.10", "Te 1.84 -3.10 3.10", "Cd -0.24 5.40 -5.40"]}, "Bader_charges_and_volumes_in_HSE06": "Ag +0.15 e and 30.0 Å³; the perfect host's Cd +0.63 e and 24.9 Å³; the perfect host's Te -0.63 e and 45.7 Å³", "elastic_dipole_eV": {"HSE06": [-1.2, -4.5, -4.5, 2.0, 0.4, -0.4], "DD-r²SCAN": [-1.9, -5.3, -5.3, 2.3, 0.4, -0.4], "r²SCAN": [-2.3, -5.6, -5.6, 2.3, 0.5, -0.5]}, "relaxation_volume_Å3": {"HSE06": -13.7, "DD-r²SCAN": -16.0, "r²SCAN": -18.0}, "relaxation_volume_with_the_Fermi_level_at_the_conduction_band_Å3": {"HSE06": -27.5, "DD-r²SCAN": -29.4, "r²SCAN": -30.7}, "slopes_of_the_formation_energy": {"meV_per_%_of_biaxial_strain": {"(0 0 1), (0 1 0)": {"HSE06": -1, "DD-r²SCAN": 1, "r²SCAN": 4}, "(1 0 0)": {"HSE06": 73, "DD-r²SCAN": 80, "r²SCAN": 81}}, "meV_per_%_of_strain_under_uniaxial_stress": {"[1 1 0], [1 0 -1]": {"HSE06": 4, "DD-r²SCAN": 5, "r²SCAN": 7}, "[1 -1 0], [1 0 1]": {"HSE06": -5, "DD-r²SCAN": -4, "r²SCAN": -3}, "[0 1 1]": {"HSE06": 16, "DD-r²SCAN": 17, "r²SCAN": 18}, "[0 1 -1]": {"HSE06": 56, "DD-r²SCAN": 63, "r²SCAN": 64}}}}, {"charge": -2, "net_spin_μB": 1, "structure_in_HSE06": {"point_group_within_0.04_Å": "m", "in_words": "One Ag has 4 Te at 2.79 to 2.81 Å, and lies on a site of Cd, which in the perfect crystal has 4 neighbours at a mean 2.84 Å. A site of Cd, which in the perfect crystal has 4 neighbours at a mean 2.84 Å, is empty, with 3 Te at 2.55 to 2.58 Å and 1 Te at 2.91 Å from its middle. The largest moments, in μB, are 0.64 on Te.", "nearest_atoms_Å": ["Ag -1.65 -0.05 1.65", "Te 3.10 1.56 -3.10", "Te 3.12 -1.44 -0.14", "Te 0.14 -1.44 -3.12", "Te -3.24 -1.61 -0.03", "Te 0.03 -1.61 3.24", "Te -3.20 1.69 3.20", "Te -0.07 1.65 0.07"]}, "Bader_charges_and_volumes_in_HSE06": "Ag +0.15 e and 26.1 Å³", "elastic_dipole_eV": {"HSE06": [-7.4, -6.6, -7.4, -0.4, 1.5, 0.4], "DD-r²SCAN": [-8.4, -7.5, -8.4, -0.4, 1.6, 0.4], "r²SCAN": [-9.1, -8.1, -9.1, -0.4, 1.8, 0.4]}, "relaxation_volume_Å3": {"HSE06": -29.0, "DD-r²SCAN": -31.1, "r²SCAN": -34.7}, "relaxation_volume_with_the_Fermi_level_at_the_conduction_band_Å3": {"HSE06": -56.5, "DD-r²SCAN": -57.9, "r²SCAN": -60.2}, "slopes_of_the_formation_energy": {"meV_per_%_of_biaxial_strain": {"(0 0 1), (1 0 0)": {"HSE06": 44, "DD-r²SCAN": 47, "r²SCAN": 49}, "(0 1 0)": {"HSE06": 63, "DD-r²SCAN": 68, "r²SCAN": 73}}, "meV_per_%_of_strain_under_uniaxial_stress": {"[1 1 0], [0 1 -1]": {"HSE06": 18, "DD-r²SCAN": 19, "r²SCAN": 21}, "[1 -1 0], [0 1 1]": {"HSE06": 25, "DD-r²SCAN": 27, "r²SCAN": 28}, "[1 0 -1]": {"HSE06": 46, "DD-r²SCAN": 50, "r²SCAN": 55}, "[1 0 1]": {"HSE06": 17, "DD-r²SCAN": 17, "r²SCAN": 19}}}}], "levels": [{"transition": "(-1/-2)", "above_the_valence_band_eV": {"HSE06": 1.01, "DD-r²SCAN": 0.91, "r²SCAN": 0.51}, "growth_of_its_distance_from_the_valence_band_meV_per_GPa": {"HSE06": -95, "DD-r²SCAN": -94, "r²SCAN": -104}, "growth_of_its_distance_from_the_conduction_band_meV_per_GPa": {"HSE06": 181, "DD-r²SCAN": 178, "r²SCAN": 184}}], "agreement_of_the_methods": "Each of the defect's volumes and slopes has 3 methods. Of the 15 that aren't close to zero, they agree on every sign, and their range is a median 11% of the largest size. They agree on the order of the charges' volumes.", "series_in_HSE06": {"hydrostatic_pressure": {"volume_change_%": [-1.5, 0.0, 1.5], "pressure_GPa": [0.61, 0.0, -0.57], "band_gap_eV": [1.552, 1.501, 1.45], "charge_-1": {"change_in_formation_energy_meV": [-64, 0, 40], "mean_distance_from_Ag_to_its_3_nearest_Te_Å": [2.721, 2.731, 2.744], "mean_distance_from_an_empty_site_of_Cd_to_its_neighbours_Å": [2.367, 2.411, 2.457]}, "charge_-2": {"change_in_formation_energy_meV": [-123, 0, 95], "mean_distance_from_Ag_to_its_4_nearest_Te_Å": [2.784, 2.797, 2.81], "mean_distance_from_an_empty_site_of_Cd_to_its_neighbours_Å": [2.582, 2.653, 2.727]}, "(-1/-2)_above_the_valence_band_eV": [0.949, 1.008, 1.063]}, "biaxial_strain_on_(0 0 1)_unless_another_is_named": {"strain_%": [-2.0, -1.0, 0.0, 1.0, 2.0], "stress_GPa": [-0.88, -0.43, 0.0, 0.41, 0.79], "volume_change_per_unit_strain": 0.7, "band_gap_eV": [1.487, 1.497, 1.501, 1.427, 1.356], "rise_of_the_valence_top_beyond_its_mean_slope_meV": [56, 27, 0, 48, 92], "what_spin–orbit_coupling_would_add_to_that_rise_meV": [2, 1, 0, -23, -43], "charge_-1": {"plane": ["(1 0 0)", "(1 0 0)", null, "(0 0 1)", "(0 0 1)"], "change_in_formation_energy_meV": [-230, -107, 0, -54, -113], "mean_distance_from_Ag_to_its_3_nearest_Te_Å": [2.722, 2.727, 2.731, 2.738, 2.744], "mean_distance_from_an_empty_site_of_Cd_to_its_neighbours_Å": [2.397, 2.403, 2.411, 2.442, 2.474]}, "charge_-2": {"plane": ["(0 1 0)", "(0 1 0)", null, "(0 0 1)", "(0 0 1)"], "change_in_formation_energy_meV": [-276, -126, 0, -59, -122], "mean_distance_from_Ag_to_its_4_nearest_Te_Å": [2.793, 2.792, 2.797, 2.804, 2.812], "mean_distance_from_an_empty_site_of_Cd_to_its_neighbours_Å": [2.572, 2.617, 2.653, 2.687, 2.723]}, "(-1/-2)_above_the_valence_band_eV": [0.962, 0.989, 1.008, 1.003, 1.0]}, "uniaxial_stress_along_[1 1 0]_unless_another_is_named": {"strain_%": [-1.0, 0.0, 1.0], "stress_GPa": [-0.42, 0.0, 0.41], "volume_change_per_unit_strain": 0.35, "band_gap_eV": [1.472, 1.501, 1.464], "rise_of_the_valence_top_beyond_its_mean_slope_meV": [40, 0, 24], "what_spin–orbit_coupling_would_add_to_that_rise_meV": [-18, 0, -5], "charge_-1": {"direction": ["[0 1 -1]", null, "[1 -1 0]"], "change_in_formation_energy_meV": [-100, 0, -31], "mean_distance_from_Ag_to_its_3_nearest_Te_Å": [2.731, 2.731, 2.736], "mean_distance_from_an_empty_site_of_Cd_to_its_neighbours_Å": [2.415, 2.411, 2.425]}, "charge_-2": {"direction": ["[1 0 -1]", null, "[1 0 1]"], "change_in_formation_energy_meV": [-131, 0, -32], "mean_distance_from_Ag_to_its_4_nearest_Te_Å": [2.796, 2.797, 2.801], "mean_distance_from_an_empty_site_of_Cd_to_its_neighbours_Å": [2.63, 2.653, 2.666]}, "(-1/-2)_above_the_valence_band_eV": [0.978, 1.008, 1.008]}}, "run_times": ["r²SCAN relaxation and search for lower states of the perfect supercell, in the DFT code (256 atoms): 874 s on 32 vCPUs (Intel Xeon).", "r²SCAN relaxation, in the DFT code, 4 runs (255 atoms): 421 to 1,267 s each on 32 vCPUs (AMD EPYC 9755, Intel Xeon 6975P-C).", "HSE06 relaxation and search for lower states of the perfect supercell, in the DFT code (256 atoms): 171 s on one H100.", "HSE06 relaxation and search for lower states, in the DFT code, 2 runs (255 atoms): 186 to 205 s each on one H100.", "HSE06 relaxations and searches for lower states under strain of the perfect supercell, in the DFT code, 8 runs (256 atoms): 313 to 651 s each on one H100.", "HSE06 relaxations and searches for lower states under strain, in the DFT code, 2 runs (255 atoms): 1,419 to 1,496 s each on one H100.", "DD-r²SCAN relaxation and search for lower states of the perfect supercell, in the DFT code (256 atoms): 246 s on one H100.", "DD-r²SCAN relaxation and search for lower states, in the DFT code, 2 runs (255 atoms): 280 to 320 s each on one H100.", "r²SCAN relaxation and search for lower states, in the DFT code, 2 runs (255 atoms): 1,225 to 1,751 s each on 32 vCPUs (AMD EPYC 9755, Intel Xeon Platinum 8488C)."]}